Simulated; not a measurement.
{"formula": "Cs5NbS4F2", "space_group": "Amm2", "property": "refractive index and optical absorption", "method": {"name": "r²SCAN+rVV10 by independent particles, moved to HSE06's gap, without excitons, local fields, phonons or spin–orbit coupling", "program": "dft", "known_error": "In our tests on 54 crystals with direct gaps over 1.2 eV, it missed the refractive index measured below the gap by 3% on average, while Abbe numbers were about a quarter too high, and absorption near the edge was often only half the measured."}, "notes": ["The onsets share the error of HSE06's gap. We have no test on such crystals, and in our tests on other compounds of early transition metals HSE06 was usually wider than the measured gap, mostly an edge of absorption, by 0.4 to 1.0 eV.", "Coordinates of k are in the reciprocal axes of the conventional cell.", "The remaining notes are on the crystal's structure and ground state.", "The gap in r²SCAN+rVV10 is typically 20 to 30% too narrow, by our tests."], "values": {"refractive_index_at_long_wavelengths": 1.85, "electronic_permittivity": 3.42, "refractive_index_at_589_nm": 1.93, "refractive_index_at_589_nm_by_polarisation": {"along a": 1.93, "along b": 1.92, "along c": 1.93}, "birefringence_at_long_wavelengths": 0.015, "birefringence_at_589_nm": 0.016, "abbe_number": 14, "onset_of_direct_absorption_at_1_per_μm_eV": 3.77, "onset_above_band_gap_eV": 0.02, "onset_of_direct_absorption_at_10_per_μm_eV": 3.83, "direct_absorption_at_589_nm_per_μm": 0, "efficiency_of_an_ideal_solar_cell_0.5_μm_thick_by_direct_absorption_percent": 0.4}, "structure": {"cell": {"a": 8.964, "b": 12.345, "c": 7.742}, "sites": [["Cs", "2a", 0, 0, 0], ["Cs", "8f", 0.2286, 0.1982, 0.3983], ["Nb", "2b", 0.5, 0, 0.8957], ["S", "4c", 0.291, 0, 0.726], ["S", "4e", 0.5, 0.1465, 0.0741], ["F", "4d", 0, 0.2121, 0.1341]], "relaxed_in": "r²SCAN+rVV10", "starting_structure": "a calculated one from the Alexandria database"}, "ground_state": {"method": "r²SCAN+rVV10", "program": "dft", "energy_above_hull_meV_per_atom": 72, "magnetic_order": "none"}, "notes_on_the_results": {"notes": ["Every transition is moved up by 0.65 eV, which makes the least direct gap 3.75 eV, as in HSE06. That is also its band gap.", "The transition across r²SCAN+rVV10's least direct gap, at the zone-boundary point k = (0.5, 1, 0), is weak: its Kane energy 2|p|²/m is 0.12 eV, as a mean over polarisations (0.36 along a, 0.00 along b and 0.00 along c). The first transition at that point whose mean Kane energy is 1 eV or more lies 0.17 eV higher. But absorption is strong just above that gap, so the transition across the least direct gap doesn't describe the edge.", "Some polarisation reaches 1 per μm at 3.75 eV, and at 3.87 eV all of them do, a spread of 0.12 eV. By axis, it is first reached at 3.75 eV along a, 3.76 eV along b and 3.87 eV along c.", "Up to 11 eV, the mean ε₂, smoothed by 0.1 eV, has 5 peaks, of which the lowest in energy and the most prominent are 5.5 at 4.0 eV, 3.4 at 4.8 eV, 3.0 at 5.8 eV and 4.4 at 6.6 eV."]}, "run_times": {"this_property": ["HSE06 single point with band energies (12 atoms, 3×3×3 k-mesh, bands at 6 k-points): 43 s on 16 vCPUs (Intel Xeon).", "r²SCAN+rVV10 single point with independent-particle optics (12 atoms, 48 k-points, 126 bands, k·p interpolation between the k-points): 1.7 min on 4 vCPUs (Intel Xeon).", "r²SCAN+rVV10 single point with independent-particle optics (12 atoms, 48 k-points, 1 k-point for the optics, 35 empty bands): 71 s on 4 vCPUs (Intel Xeon).", "Together these used 23 vCPU-minutes."]}}